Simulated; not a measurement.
{"formula": "SrSnP", "space_group": "P4/nmm", "property": "Bader charges", "method": {"name": "r²SCAN+rVV10, with Bader's analysis of the density", "program": "our DFT code", "known_error": "In our tests on over 100 crystals, our DFT code's and VASP's mean charges of an element differed by 0.01 e in the median, and by about 0.3 e at most, in perchlorates, where our DFT code's match a calculation with all the electrons."}, "notes": ["A Bader charge is not an oxidation state: in a salt it's usually smaller, and in an alloy it also counts how the atoms share the space.", "Our own script averages the atoms' charges, and gives any maximum of the density on a bond between two like atoms of a non-metal or metalloid to those atoms.", "Electrons between the atoms, as in an electride, count as an atom's unless the density has a maximum there.", "The values leave out spin–orbit coupling."], "values": {"mean_charges_e": {"Sr": 1.45, "Sn": 0.07, "P": -1.52}, "mean_basin_volumes_Å3": {"Sr": 19.4, "Sn": 30.1, "P": 35.2}}, "structure": {"origin_choice": 2, "cell": {"a": 4.356, "c": 8.941}, "sites": [["Sr", "2c", 0.25, 0.25, 0.1672], ["Sn", "2c", 0.25, 0.25, 0.5517], ["P", "2c", 0.25, 0.25, 0.8263]], "relaxed_in": "r²SCAN+rVV10", "starting_structure": "a calculated one from the Materials Project"}, "ground_state": {"method": "r²SCAN+rVV10", "program": "our DFT code", "energy_above_hull_meV_per_atom": 0, "magnetic_order": "none"}, "run_times": {"this_property": ["Our DFT code, r²SCAN+rVV10 single point with Bader charges (6 atoms, 512 k-points): 14 s on 4 vCPUs (Intel Xeon)."]}}